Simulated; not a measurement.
{"formula": "Rb2HfBr5F", "space_group": "I4mm", "property": "band gap", "method": {"name": "HSE06, without phonons or spin–orbit coupling, but for the values that name the coupling", "program": "dft"}, "notes": ["The change that spin–orbit coupling makes to the gap is from HSE06 made self-consistent with it."], "structure": {"cell": {"a": 7.512, "c": 10.13}, "sites": [["Rb", "4b", 0, 0.5, 0], ["Hf", "2a", 0, 0, 0.2461], ["Br", "2a", 0, 0, 0.5048], ["Br", "8c", 0.2465, 0.2465, 0.2499], ["F", "2a", 0, 0, 0.0554]], "relaxed_in": "r²SCAN+rVV10", "starting_structure": "a calculated one from the Alexandria database"}, "values": {"band_gap_eV": 4.24, "gap_type": "direct", "valence_top_at": "Γ", "conduction_bottom_at": "Γ", "least_direct_gap_eV": 4.24, "band_gap_with_spin_orbit_eV": 4.1, "least_direct_gap_with_spin_orbit_eV": 4.1}, "ground_state": {"method": "r²SCAN+rVV10", "program": "dft", "energy_above_hull_meV_per_atom": 38, "band_gap_eV": 3.47, "band_gap_with_spin_orbit_eV": 3.33, "magnetic_order": "none"}, "notes_on_the_results": {"on_the_method": {"known_error": "In our tests on ten ionic halides to which it gave 4 to 6 eV, HSE06 was 1.1 to 2.6 eV narrower than the measured band gap."}}, "run_times": {"this_property": ["HSE06 single point with band energies (9 atoms, 16 k-points, bands at 3 k-points): 19 s on 16 vCPUs (Intel Xeon).", "HSE06 single point (9 atoms, 16 k-points): 10 s on 16 vCPUs (Intel Xeon).", "HSE06+SOC single point (9 atoms, 16 k-points): 62 s on 16 vCPUs (Intel Xeon).", "Together these used 24 vCPU-minutes."]}}